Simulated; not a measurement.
{"step": "Ru(CH2CHCH2)2(cod)* → Ru(cyclo[CCH2CH2CHCHCH2CH2CH])(CH2CHCH2)2* + H*", "covered_by": "CO*, 12 in the cell, or 7.5 a nm²", "abbreviations": {"cod": "1,5-cyclooctadiene, C8H12"}, "face": "Ru(0001)", "about": "Part of a network of reactions for the thermal atomic layer deposition of Ru on itself. The slab was cut from the crystal at rev-vdW-DF2's lattice (a = 2.711, c = 4.276 Å), and is 6.4 Å thick, with its lowest 50% of atoms held. In rev-vdW-DF2's tests of this slab with Cl, CO and an adatom, a finer k-mesh than the energies' moved an energy of adsorption by up to 0.01 eV (0.5%), a wider cell (where the site was the same) by 0.01 eV (0.6%), and more held layers by 0.07 eV (3.3%), where the percentages are of those energies' mean size.", "method": "Plane-wave PAW DFT in our DFT code. rev-vdW-DF2 made the structures and vibrations, from starts that learned potentials proposed, and r²SCAN+rVV10, optB88-vdW and RPBE are single points on those structures. optB88-vdW is close kin to rev-vdW-DF2, so their agreement shows little. RPBE has no dispersion, so it binds large fragments too weakly, to the slab and to each other. A star marks what is adsorbed. Energies are electronic, with no zero-point energy unless they say so. PET-MAD ran with D3 dispersion. The slab is Ru100, with its lowest 50 atoms held, in a cell of 1.59 nm² by 27.5 Å, with a dipole correction. Its k-mesh is 2×2 shifted for structures and 3×3 shifted for energies, which are extrapolated from a Gaussian smearing of 0.2 eV. Each energy had a search for lower electronic states. rev-vdW-DF2's also tested for a magnet, and the other methods have spin only where it found one. In a bond or a structure the slab's atoms are marked (s) and the layer's (l), and z is from the slab's highest atom under the layer alone. Atoms count as bonded within 1.22 times the sum of their covalent radii plus 0.1 Å, and hollows of different stacking aren't told apart. Wavenumbers are with the slab held still, so by the reduced mass the stretch of a bond to one of its atoms is too low, by up to about half where that atom is much the lighter. The layer is held still too, so the stretch of a heavy atom's bond to one of its light atoms can be several times too low. The layer's copies are spectators, and whatever the equation names is added to them. Every structure has that same count, which stay whole on the slab but are arranged anew, and its energy is taken against the layer alone, as its own search arranged it, which needn't be the lowest way. What is added can squeeze the spectators into the rest of a small cell, which can cost more than on a wide face at this coverage. Only a metal atom that is added, bare or in a complex, may bond to spectators, and not if one of its ligands is their like. Any other bond to one counts as another species, and so as another step. Whether such a layer would form, or last at a process's temperature, isn't tested here. Each reactant and product is at its lowest found, in a cell of its own with the whole layer. But Ru(CH2CHCH2)2(cod)* was sought by landing the free molecule, so a lower form may lie behind a barrier. A path may pass through such a form, and the values still count from the given one.", "the_layer_alone_in_rev-vdW-DF2": {"copies_by_their_bonds": {"C to 1 Ru": 9, "C to 3 Ru": 3}}, "search": "The learned potential PET-MAD began 18 scans and 40 guesses with the bonds half made, tried tops in 64 further arrangements of the spectators, and refined the lowest. DFT tried 2 of its lowest paths, and a lower one may exist. Moves between sites, of the spectators too, are taken to be faster than the step.", "known_errors": ["Against 15 barriers of small molecules on Ru, Rh, Ir and NiAl, derived from measurements (three are those of functionals that match molecular beams, one of them RPBE), the mean absolute error was 0.41 eV (46% of the mean size) in rev-vdW-DF2, 0.50 (55%) in r²SCAN+rVV10, 0.35 (39%) in optB88-vdW and 0.16 (18%) in RPBE. On average rev-vdW-DF2 put the 7 from the gas 0.56 eV (77%) too low, the 5 splittings on the surface 0.29 eV (31%) too low and the 3 recombinations 0.28 eV (22%) too high. In rev-vdW-DF2, 29 differences between them of over 0.2 eV (0.87 on average) were 58% off, and 86% had the right sign. So rev-vdW-DF2 missed our pass mark (0.2 eV and 25%, with differences under 50% off and 85% right in sign). RPBE met it. Trends between faces are barely tested. No measured case had a halogen, a precursor or a large ligand, or was on Mo or a silicide.", "In all 26 whole reactions that were checked against tabulated enthalpies (of metal halides, carbonyls and RuO₄), all four methods put the way from the gaseous precursor to the film too far uphill, by a mean 1.6 to 1.9 eV a molecule (47% to 57% of the mean size). Their spread doesn't show this error, and how it's shared among the steps is unknown.", "That check is of clean faces. Among spectators only two values were checked, water's binding among O on Ru and CO's barrier to burning among O on Rh (with 0.44 of a layer, against the measured 0.5), and the mean absolute error was 0.18 eV (20% of the mean size) in rev-vdW-DF2, 0.33 (37%) in r²SCAN+rVV10, 0.18 (21%) in optB88-vdW and 0.27 (30%) in RPBE. These are too few for a pass.", "A lower arrangement may exist. A fragment that is no step's reactant has seldom had such a start.", "Of 161 random states and tops on covered faces, a search twice as long from another seed found one lower by over 0.1 eV for 29 (18%), by 1.12 eV at most, and only a higher one for 25. It found one for 1 of the 2 that had none.", "In 14 random cases with no spin in the narrower cells, VASP's r²SCAN+rVV10 gave the saddles' heights over their two ends within 0.008 eV of this program's on average (1.0% of their mean size), and 0.04 eV at worst."], "outcome": "The top is a saddle that was converged on DFT's forces, with a negative curvature along its mode. DFT relaxations from its two sides gave the structures before and after it. Those could stop at 0.05 eV/Å, so either may be a shelf and no true minimum.", "top_above_the_reactants_eV": {"covered": {"rev-vdW-DF2": 1.56, "r²SCAN+rVV10": 1.66, "optB88-vdW": 1.84, "RPBE": 2.35, "range": "0.79 eV, 43% of their mean size (0.28 eV without RPBE)"}}, "top_above_the_free_molecule_eV": {"covered": {"rev-vdW-DF2": -0.16, "r²SCAN+rVV10": -0.43, "optB88-vdW": 0.12, "RPBE": 4.1, "range": "4.53 eV, 377% of their mean size (0.55 eV without RPBE)", "signs": "differ"}, "clean": {"rev-vdW-DF2": -0.77, "r²SCAN+rVV10": -1.22, "optB88-vdW": -0.61, "RPBE": 1.68}}, "rise_of_the_top_from_the_clean_face_eV": {"rev-vdW-DF2": 0.6, "r²SCAN+rVV10": 0.79, "optB88-vdW": 0.73, "RPBE": 2.42, "range": "1.82 eV, 160% of their mean size (0.19 eV without RPBE)", "signs": "agree"}, "rates": {"about": "By transition-state theory, at kT/h over the highest in free energy of the top and the two sides, with no tunnelling, diffusion or count of equivalent paths. Where two fragments meet, a constant is per site, and is to be multiplied by both coverages. The adsorbate's atoms vibrate harmonically on a rigid slab, with imaginary modes and those under 50 cm⁻¹ raised to that, which understates the entropy of what is loosely bound. They leave out the layer's own vibrations and the entropy of its arrangements. The products apart have no energy here, so no rise to them is counted.", "°C": [200, 300, 400], "forward": {"rev-vdW-DF2_zero_point_change_to_the_top_eV": -0.23, "rev-vdW-DF2_prefactor_over_the_top_at_300_°C_per_s": "3.1e+12", "log10_rate_constant_per_s": {"rev-vdW-DF2": [-1.7, 0.8, 2.6], "r²SCAN+rVV10": [-2.8, -0.1, 1.9], "optB88-vdW": [-4.7, -1.6, 0.5], "RPBE": [-10.1, -6.1, -3.3], "range": [8.4, 6.9, 5.9], "range_without_RPBE": [3.0, 2.4, 2.1]}}, "from_the_gas": {"about": "Of an ideal gas that is trapped at every collision, and then either leaves or takes this step, on 15 sites a nm². It assumes a free way to where the path begins, which may be a ready hole in the layer, so the real chance may be orders of magnitude lower.", "collisions_per_site_and_s_at_10_Pa": [4700.0, 4300.0, 4000.0], "log10_chance_per_collision_if_the_way_in_is_free": {"rev-vdW-DF2": [-1.1, -1.6, -2.0], "r²SCAN+rVV10": [0.0, -0.1, -0.3], "optB88-vdW": [-4.1, -4.1, -4.1], "RPBE": [-46.5, -39.1, -33.9], "range": [46.5, 39.0, 33.6], "range_without_RPBE": [4.1, 4.0, 3.8]}}}, "in_rev-vdW-DF2": {"apart": {"Ru(CH2CHCH2)2(cod)*": "C to 1 Ru (×2)", "H*": "H to 3 Ru"}, "along_the_path": {"before": {"eV_against_the_top_on_the_structures_mesh": -1.09, "parting_C18–H19_Å": 1.12, "bonded": "C to 1 Ru; C to 3 Ru"}, "top": {"eV_against_the_top_on_the_structures_mesh": 0.0, "parting_C18–H19_Å": 1.69, "bonded": "C to 1 Ru (×2); C to 3 Ru; H to 1 Ru"}, "after": {"eV_against_the_top_on_the_structures_mesh": -0.42, "parting_C18–H19_Å": 2.52, "bonded": "C to 1 Ru (×2); C to 3 Ru; H to 3 Ru"}}, "at_the_top": {"bonds_to_the_slab_Å": {"C5–Ru(s)": [2.34], "C7–Ru(s)": [2.2, 2.4, 2.46], "C18–Ru(s)": [2.33], "H19–Ru(s)": [1.66]}, "own_bonds_Å": {"Ru1–C2": 2.18, "Ru1–C5": 2.33, "C2–C5": 1.44, "Ru1–C7": 2.41, "C5–C7": 1.5, "C7–H9": 1.15, "Ru1–C10": 2.24, "Ru1–C13": 2.22, "C10–C13": 1.41, "Ru1–C15": 2.31, "C13–C15": 1.41, "Ru1–C18": 2.25, "Ru1–C20": 2.2, "C18–C20": 1.43, "C20–C22": 1.52, "C22–C25": 1.53, "Ru1–C28": 2.19, "C25–C28": 1.52, "Ru1–C30": 2.18, "C28–C30": 1.42, "C30–C32": 1.51, "C18–C35": 1.52, "C32–C35": 1.54}, "bader_charge_e": 0.14, "bader_charges_e": {"Ru1": 0.75, "C2": -0.1, "C5": -0.15, "C7": -0.32, "C10": -0.12, "C13": -0.06, "C15": -0.12, "C18": -0.28, "C20": -0.14, "C22": 0.06, "C25": 0.05, "C28": -0.09, "C30": -0.07, "C32": 0.05, "C35": 0.04}, "work_function_eV": {"the_layer_alone": 6.45, "with_it": 5.24}, "wavenumbers_cm-1": "995i 42 56 72 90 111 119 134 172 183 209 221 228 231 240 255 267 286 304 312 313 351 365 381 395 437 450 470 488 502 509 522 557 663 681 686 722 750 781 790 807 820 828 833 873 881 892 904 912 921 941 958 962 972 981 990 1008 1008 1013 1040 1059 1084 1106 1145 1165 1186 1192 1209 1211 1211 1223 1224 1250 1270 1287 1310 1318 1351 1353 1359 1384 1393 1424 1429 1441 1452 1456 1464 1497 1870 2501 2591 2732 2738 2920 2955 2964 2976 2981 2989 3000 3009 3020 3029 3032 3036 3043 3046 3065 3115 3135", "to_the_nearest_spectators_Å": ["H23–O(l) 2.21", "H6–O(l) 2.24", "H34–O(l) 2.53"], "structure_Å": "Ru1 0.00 0.00 3.68; C2 -0.94 -1.82 2.93; H3 -0.17 -2.43 2.45; H4 -1.58 -2.42 3.60; C5 -1.66 -0.79 2.24; H6 -2.71 -0.69 2.56; C7 -1.20 0.51 1.65; H8 -2.00 1.29 1.86; H9 -0.18 0.98 1.86; C10 -1.58 0.16 5.26; H11 -1.06 -0.03 6.21; H12 -2.50 -0.41 5.12; C13 -1.46 1.40 4.60; H14 -2.26 1.71 3.92; C15 -0.24 2.11 4.57; H16 -0.16 2.97 3.90; H17 0.42 2.13 5.43; C18 1.68 -0.63 2.32; H19 0.61 -1.38 1.25; C20 1.88 0.71 2.77; H21 1.63 1.53 2.06; C22 2.85 1.18 3.83; H23 3.87 1.24 3.43; H24 2.57 2.22 4.09; C25 2.80 0.30 5.08; H26 3.49 -0.55 4.97; H27 3.16 0.87 5.95; C28 1.39 -0.21 5.35; H29 0.92 0.20 6.25; C30 0.96 -1.50 4.95; H31 0.19 -1.99 5.56; C32 1.83 -2.44 4.16; H33 2.64 -2.83 4.81; H34 1.24 -3.33 3.89; C35 2.44 -1.82 2.89; H36 3.50 -1.54 3.04; H37 2.47 -2.62 2.12; Ru(s) -1.23 -0.87 -0.06; Ru(s) -2.48 1.46 -0.14; Ru(s) 0.18 1.47 -0.15; Ru(s) 1.58 -0.85 0.00; O(l) 5.37 -0.14 2.57; O(l) -4.88 -0.13 2.56; O(l) 1.81 -5.62 3.00"}}, "notes": ["In RPBE the reactant lies above the free molecule at this structure, so barriers and rates from that state mean little there."], "doubts": ["The barrier to getting through the layer from the gas has no estimate here, and may be what limits this step."], "run_times": ["a search for a fragment's layers with the learned potential PET-MAD (162 atoms): 6,387 s on 16 vCPUs (Intel Xeon).", "anneals by molecular dynamics, and relaxations with a learned potential, and not DFT (124 atoms): 108 s on one shared H100.", "relaxations with a learned potential, and not DFT (124 atoms): 2 s on one shared H100.", "rev-vdW-DF2 relaxation of a slab in our DFT code, 4 runs (124 atoms): 232 to 694 s each on 16 vCPUs (AMD EPYC).", "rev-vdW-DF2 single point on a slab in our DFT code, with a search for lower electronic states, 3 runs (124 atoms): 91 to 3,045 s each on 16 vCPUs (AMD EPYC, Intel Xeon).", "a search for a fragment's poses with the learned potential PET-MAD (137 atoms): 1,658 s on 16 vCPUs (Intel Xeon).", "a search for a step's saddles with the learned potential PET-MAD, 2 runs (137 to 161 atoms): 2,143 to 3,453 s each on 16 vCPUs (AMD EPYC).", "a search for a fragment's poses among spectators with the learned potential PET-MAD (161 atoms): 446 s on 16 vCPUs (AMD EPYC).", "rev-vdW-DF2 search for a saddle and its ends in our DFT code, with the learned potential PET-MAD choosing the steps (161 atoms): 1,899 s on 16 vCPUs (AMD EPYC).", "r²SCAN+rVV10 single point on a slab in our DFT code, with a search for lower electronic states, 2 runs (124 to 161 atoms): 439 to 1,275 s each on 16 vCPUs (AMD EPYC, Intel Xeon).", "optB88-vdW single point on a slab in our DFT code, with a search for lower electronic states, 2 runs (124 to 161 atoms): 177 to 215 s each on 16 vCPUs (AMD EPYC, Intel Xeon).", "RPBE single point on a slab in our DFT code, with a search for lower electronic states, 2 runs (124 to 161 atoms): 123 to 228 s each on 16 vCPUs (AMD EPYC, Intel Xeon).", "a run of our DFT code that needed more memory (161 atoms): 1,186 s on 16 vCPUs (Intel Xeon).", "rev-vdW-DF2 single point on a slab in our DFT code, with a search for lower electronic states (161 atoms): 533 s on 32 vCPUs (AMD EPYC).", "rev-vdW-DF2 force constants of an adsorbate by finite differences in our DFT code, 7 runs (161 atoms): 1,201 to 3,121 s each on 16 vCPUs (AMD EPYC, Intel Xeon)."]}